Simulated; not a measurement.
{"formula": "Sr4Zn3Al", "space_group": "Pmm2", "property": "surface energy and work function", "of": {"face": "(1 0 0)", "terminations": ["Sr2Zn2, with Sr2ZnAl at 2.30 Å beneath it as cut", "Sr2ZnAl, with Sr2Zn2 at 2.30 Å beneath it as cut"]}, "method": {"name": "r²SCAN on a slab", "program": "dft", "known_error": "In our r²SCAN tests on four faces of Fe and Ni, work functions were 0.25 to 1.0 eV too low, and Fe's mean surface energy matched measurement; other magnets' are untested."}, "notes": ["The slab was started in the crystal's magnetic order, and no other was tried at the face.", "The surface stress is rough: in our test on one face of a metal, it went from 0.8 to 1.9 N/m with the mesh and the thickness.", "The cut breaks 10.8 Sr–Sr (3.96 to 4.14 Å), 10.8 Sr–Zn (3.55 to 3.56 Å), 3.6 Sr–Al (3.56 Å), 1.8 Zn–Al (2.54 Å) and 1.8 Zn–Zn (2.54 Å) bonds per nm², for the two new faces together.", "The slab's two sides differ, so its energy and stress are their means, and any pair of numbers is in the order of the terminations.", "The slab is bare and stoichiometric. A learned potential (PET-OMat) chose its cut and starting positions, from which r²SCAN relaxed it, with its middle held. A reconstruction may have been missed, and no other thickness was tried."], "caution": "The crystal's structure or ground state is in some doubt; see the notes after the results.", "structure": {"cell": {"a": 4.597, "b": 4.982, "c": 11.131}, "sites": [["Sr", "1a", 0, 0, 0], ["Sr", "1b", 0, 0.5, 0.4968], ["Sr", "1c", 0.5, 0, 0.2919], ["Sr", "1d", 0.5, 0.5, 0.7867], ["Zn", "1a", 0, 0, 0.6906], ["Zn", "1b", 0, 0.5, 0.1927], ["Zn", "1c", 0.5, 0, 0.5946], ["Al", "1d", 0.5, 0.5, 0.0966]], "relaxed_in": "r²SCAN", "starting_structure": "a calculated one from the Alexandria database", "slab": {"atoms": 24, "thickness_A": 13.8, "surface_cell": {"a": 4.98, "b": 11.13, "gamma": 90.0}}}, "values": {"mean_surface_energy_J_per_m2": 0.64, "work_function_eV": [2.68, 2.76], "mean_tensile_surface_stress_averaged_over_directions_N_per_m": 0.1, "outer_atoms_move_out_from_slab_middle_A": [{"Sr": 0.01, "Zn": -0.32}, {"Sr": {"least": 0.01, "greatest": 0.14}, "Zn": -0.35, "Al": -0.2}]}, "ground_state": {"method": "r²SCAN", "program": "dft", "energy_above_hull_meV_per_atom": 19, "magnetic_order": "ferromagnetic", "kind_of_order_is_decided_in_this_method": false}, "notes_on_the_results": {"notes": ["The remaining notes are on the crystal's structure and ground state.", "DFT often gives a metal weak moments that the real one lacks, so this one's may not be real."]}, "run_times": {"this_property": ["The learned potential PET-OMat, first guess at the structure, which DFT may not use (8 atoms): 14 s on 4 vCPUs (AMD EPYC).", "The learned potential PET-OMat, screening and relaxations of candidate slabs, 3 runs (at most 96 atoms): from 25 s (1 face) to 93 s (12 faces) on 16 vCPUs, summing to 2.4 min.", "r²SCAN relaxation in a fixed cell, 2 runs (8 atoms, 64 k-points, spin-polarised, cell with vacuum): 1.9 min (5 steps) and 3.2 min (4 steps) on 4 vCPUs (Intel Xeon).", "r²SCAN single point, 3 runs (8 atoms, spin-polarised): from 56 s (132 k-points, cell with vacuum) to 6.0 min (792 k-points) on 4 vCPUs, summing to 8.8 min.", "r²SCAN relaxation in a fixed cell, 2 runs (24 atoms, 32 k-points, spin-polarised, cell with vacuum, 4 steps): 3.7 to 5.9 min each on 16 vCPUs (AMD EPYC).", "r²SCAN single point, 4 runs (spin-polarised): from 32 s (8 atoms, 825 k-points) to 14 min (24 atoms, 60 k-points, cell with vacuum) on 16 vCPUs, summing to 23 min.", "Together these used 10 vCPU-hours.", "These runs were for 4 cuts of its faces together."]}}